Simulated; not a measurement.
{"material": "amorphous SiO₂/largely crystalline HfO₂ with an oxide layer of 50% Be and 50% Nb, at 10.9×10¹⁴ cations/cm²", "family": "thinner and thicker dipole layers between amorphous silica and largely crystalline hafnia", "design": {"dopant": "Nb", "codopant": "Be", "share": 50, "cations": 12}, "added_cations_1e14_per_cm2": {"Be": 5.44, "Nb": 5.44}, "method": "Learned potentials made this structure. NEP89 quenched the two films, and PET-MAD relaxed them, and then, with every mass set to 25 u, melted the middle of the stack at 5000 K, held it at 3200 K for 4.5 ps, cooled it to 1400 K in 9 ps and then to 100 K, and relaxed it. r²SCAN at 500 eV (PAW, Γ point, dipole correction) then relaxed it for up to 12 steps, towards 0.12 eV/Å. Atoms tagged 0 stayed where the potentials put them, and those tagged 2 moved as one body. The undoped stacks' and crystalline oxides' values were calculated beforehand in the DFT code, with the same PAW files. A threshold shift is the vacuum step of a blank, which is the same stack with a layer of HfO₂, less this stack's. The blank's layer has as many cations as this one. What HSE06 adds to the blank is taken from a blank with eight. No cell was tested for whether bonds still join the silica to the hafnia.", "check_against_measurements": "At this dose the method failed its check. With La, Al and Y, mean shifts from the blank were 0.37 V off, where predicting no shift gives 0.29, though the three came out in the measured order. From the stack with no layer, which wasn't the check's zero, they were 0.20 V off. The measured values were interpolated or scaled from other doses, and the other elements and quantities are unchecked at this one. No measured shift was compared for Be. No measured shift was compared for Nb.", "limits": "There is no silicon channel, gate metal or fixed charge, and the layer was put at the interface by hand. The potentials have no explicit long-range electrostatics. PET-MAD's energies favour large dipoles more than r²SCAN's do, so it probably exaggerates differences between layers. The slab's free faces can set its gap. The melt's height is fixed by an assumed volume for each oxide, which the added thickness mostly repeats.", "note": "This is one small glass. Its step scatters from glass to glass by 0.6 to 1.2 V, depending on the layer, so only the mean of many is a prediction. A state's shares are as the DFT code divides it among the atoms, and another division would give other shares.", "zero_of_the_shifts": "The blank only adds HfO₂ to HfO₂, which should shift nothing, yet its vacuum step lies 0.41 ± 0.05 V from that of the stack with no layer, for an unknown cause. So the zero of these shifts is unsure by about that much, and those from the blank were mostly more negative than the measured ones. This layer's mean shift is negative from the blank and positive from the stack with no layer, so the calculation doesn't show which way it moves a threshold.", "threshold_shift_of_all_cells_V": {"mean": -0.128, "standard_error": 0.07, "cells": 126, "mean_from_the_stack_with_no_layer": 0.292}, "r2SCAN": {"vacuum_step_hafnia_less_silica_eV": -0.849, "slab_gap_eV": 3.221, "highest_filled_state_shares": {"O": 0.94, "Si": 0.01, "Hf": 0.04, "Be": 0.0, "Nb": 0.01}, "lowest_empty_state_shares": {"O": 0.3, "Si": 0.01, "Hf": 0.0, "Be": 0.01, "Nb": 0.68}, "threshold_shift_V": -1.942, "largest_force_left_eV_per_angstrom": 0.088, "dopants": {"Be": {"effective_coordination_number": 2.94, "oxygen_bond_angstrom": 1.566, "share_of_its_oxygens_on_Si": 0.42, "share_of_its_oxygens_on_Hf": 0.33}, "Nb": {"effective_coordination_number": 5.11, "oxygen_bond_angstrom": 1.947, "share_of_its_oxygens_on_Si": 0.2, "share_of_its_oxygens_on_Hf": 0.52}}, "Si_O_Si_bridges": 43, "oxygens_on_one_Si": 10, "O_O_bonds": 0}, "structure_from_the_learned_potentials": {"cell_angstrom": [10.5, 10.5, 30.0], "elements": "O O O O O O Si O O O O Si O Si O O O O O O Si Si O O O Si O O Si Si O O Si O O O Si Si O O O Si O Si O Si O O O O O Si Si Si O O Si Si O Si O Si O Si O O O Si O O O Si O Hf Hf O O Hf O Hf Hf O O Hf O O Hf O O O O O Hf Hf Hf O O O O O O Hf O Hf O O O Hf O Hf O Hf Hf Hf O O Hf O O O O O O Hf O O O O O O O O Hf O O O Hf Hf O O Hf Hf O O Be O O O Nb O O O Be O Nb O O O O O Be O O O O Nb O O Be Be Be Nb O O Nb O Nb", "tags": "011100101001001010101011100101000010110010110100011001110010010011011101122211221122222221111111222122221222111221111121211112221121122121222111111111111111111111111111111111111", "positions_angstrom": [[5.513, 0.102, 5.655], [9.504, 0.607, 9.815], [10.219, 5.83, 12.201], [6.144, 7.218, 10.526], [1.048, 9.253, 6.418], [4.401, 6.578, 8.543], [4.394, 3.532, 9.782], [0.268, 1.223, 5.614], [4.898, 9.924, 14.829], [9.171, 1.807, 7.6], [7.974, 6.078, 5.486], [1.399, 1.233, 14.987], [6.774, 4.021, 6.464], [9.333, 6.546, 8.227], [7.656, 1.776, 11.413], [2.059, 8.61, 8.732], [7.564, 5.224, 11.308], [5.366, 3.629, 8.545], [9.307, 6.598, 9.853], [2.837, 3.448, 9.105], [4.987, 7.77, 9.468], [8.251, 4.642, 6.264], [4.806, 4.858, 10.657], [3.76, 2.294, 18.91], [9.727, 3.053, 17.251], [6.03, 10.327, 8.669], [4.247, 4.987, 6.501], [6.242, 0.068, 10.222], [10.263, 1.562, 8.752], [2.268, 8.631, 10.361], [8.074, 7.434, 7.672], [4.642, 2.486, 6.246], [9.298, 1.867, 5.98], [9.106, 3.44, 5.542], [10.192, 0.924, 12.222], [2.879, 0.58, 6.154], [6.064, 1.306, 11.316], [1.329, 5.936, 11.852], [4.71, 0.629, 8.128], [7.489, 8.835, 5.559], [0.864, 2.784, 15.104], [4.408, 0.924, 6.538], [1.577, 7.372, 11.109], [1.318, 0.805, 11.994], [7.22, 0.104, 7.615], [0.536, 3.595, 16.483], [5.75, 8.758, 8.432], [9.016, 5.047, 7.653], [2.831, 7.26, 6.598], [1.857, 2.117, 11.2], [1.761, 9.984, 11.12], [1.318, 0.357, 6.534], [1.547, 7.996, 7.324], [1.582, 3.313, 10.146], [0.167, 5.148, 16.205], [1.508, 4.771, 10.764], [7.268, 7.373, 6.239], [4.265, 6.544, 6.921], [5.521, 0.76, 12.679], [5.257, 3.793, 6.933], [1.049, 0.831, 8.071], [6.0, 5.718, 11.314], [5.643, 7.14, 6.279], [7.098, 10.354, 6.003], [4.955, 2.321, 10.7], [3.898, 8.479, 10.436], [0.276, 7.023, 7.607], [8.867, 0.674, 11.307], [5.448, 6.043, 12.782], [0.209, 2.973, 9.383], [8.124, 0.929, 5.342], [8.876, 6.241, 11.392], [2.251, 10.009, 20.855], [0.376, 1.886, 24.228], [0.377, 7.141, 24.226], [5.629, 3.04, 24.649], [9.114, 7.313, 20.928], [5.583, 3.574, 19.252], [9.13, 8.291, 24.651], [9.128, 9.726, 23.122], [0.456, 0.711, 20.5], [9.08, 10.026, 20.985], [2.122, 8.289, 24.652], [7.376, 7.143, 24.231], [7.376, 0.637, 22.641], [3.876, 0.637, 22.639], [2.127, 4.476, 23.129], [5.627, 8.291, 24.658], [9.127, 5.849, 24.599], [5.652, 4.755, 20.958], [2.252, 2.105, 20.985], [2.728, 9.326, 16.798], [5.6, 8.694, 19.337], [2.243, 8.751, 18.954], [7.422, 0.931, 20.538], [5.582, 7.249, 20.828], [7.38, 3.363, 22.834], [3.877, 5.888, 22.644], [0.38, 5.88, 22.646], [9.726, 6.6, 18.694], [0.378, 3.354, 22.837], [3.876, 7.139, 24.23], [5.624, 0.599, 24.596], [2.126, 9.724, 23.121], [7.264, 7.564, 19.016], [0.377, 8.604, 22.828], [2.13, 5.847, 24.6], [5.628, 4.48, 23.125], [0.459, 4.422, 19.204], [3.914, 0.893, 20.49], [0.887, 1.929, 18.994], [5.626, 9.728, 23.127], [9.13, 4.478, 23.128], [7.364, 6.114, 20.533], [3.954, 7.561, 18.961], [3.978, 10.13, 18.854], [7.506, 8.674, 16.175], [5.634, 10.009, 20.94], [2.125, 3.036, 24.657], [8.008, 0.269, 16.407], [3.877, 3.362, 22.84], [9.078, 4.719, 20.963], [2.056, 4.764, 21.045], [3.779, 6.204, 20.534], [2.058, 3.567, 17.242], [9.126, 0.596, 24.595], [3.878, 8.611, 22.842], [0.376, 0.63, 22.643], [3.961, 4.017, 14.839], [0.363, 9.631, 19.173], [7.376, 5.89, 22.647], [5.674, 2.039, 20.638], [9.031, 8.644, 19.366], [9.127, 3.039, 24.654], [5.625, 5.849, 24.599], [1.892, 7.253, 20.366], [7.377, 1.893, 24.224], [0.243, 6.0, 20.515], [7.376, 8.611, 22.84], [2.125, 0.594, 24.593], [3.876, 1.889, 24.225], [9.061, 3.45, 19.103], [0.277, 7.675, 15.211], [8.186, 6.759, 16.007], [9.231, 10.484, 15.45], [7.374, 2.108, 18.656], [5.159, 3.999, 17.269], [7.377, 4.65, 19.054], [2.022, 7.844, 15.761], [6.113, 8.654, 12.882], [1.924, 0.832, 13.482], [5.745, 9.09, 17.186], [8.634, 8.852, 13.073], [0.216, 0.263, 15.423], [3.856, 3.079, 16.434], [3.744, 4.69, 19.265], [5.354, 6.96, 14.968], [8.268, 9.732, 11.789], [1.277, 7.507, 17.593], [2.809, 1.25, 15.867], [7.102, 8.506, 11.7], [9.188, 1.993, 20.512], [9.15, 8.668, 17.282], [5.124, 1.54, 16.663], [3.015, 7.842, 14.16], [9.888, 6.776, 16.78], [8.265, 7.484, 12.268], [2.879, 6.128, 15.984], [7.602, 0.807, 17.77], [5.857, 7.32, 13.574], [5.46, 9.963, 13.389], [3.821, 5.996, 14.365], [2.388, 5.641, 13.027], [8.54, 9.301, 14.51], [4.385, 10.347, 16.486], [7.467, 10.142, 18.955], [2.12, 3.359, 19.514]]}, "structure_after_r2SCAN": {"cell_angstrom": [10.5, 10.5, 30.0], "elements": "O O O O O O Si O O O O Si O Si O O O O O O Si Si O O O Si O O Si Si O O Si O O O Si Si O O O Si O Si O Si O O O O O Si Si Si O O Si Si O Si O Si O Si O O O Si O O O Si O Hf Hf O O Hf O Hf Hf O O Hf O O Hf O O O O O Hf Hf Hf O O O O O O Hf O Hf O O O Hf O Hf O Hf Hf Hf O O Hf O O O O O O Hf O O O O O O O O Hf O O O Hf Hf O O Hf Hf O O Be O O O Nb O O O Be O Nb O O O O O Be O O O O Nb O O Be Be Be Nb O O Nb O Nb", "tags": "011100101001001010101011100101000010110010110100011001110010010011011101122211221122222221111111222122221222111221111121211112221121122121222111111111111111111111111111111111111", "positions_angstrom": [[5.513, 0.102, 5.655], [9.5, 0.602, 9.804], [10.204, 5.829, 12.181], [6.126, 7.217, 10.522], [1.048, 9.253, 6.418], [4.401, 6.578, 8.543], [4.391, 3.528, 9.782], [0.268, 1.223, 5.614], [4.874, 9.946, 14.823], [9.171, 1.807, 7.6], [7.974, 6.078, 5.486], [1.342, 1.256, 14.981], [6.774, 4.021, 6.464], [9.333, 6.546, 8.227], [7.66, 1.8, 11.382], [2.059, 8.61, 8.732], [7.547, 5.235, 11.314], [5.366, 3.629, 8.545], [9.289, 6.604, 9.848], [2.837, 3.448, 9.105], [4.978, 7.776, 9.468], [8.251, 4.642, 6.264], [4.798, 4.855, 10.653], [3.686, 2.337, 18.856], [9.665, 3.032, 17.246], [6.03, 10.327, 8.669], [4.247, 4.987, 6.501], [6.239, 0.077, 10.218], [10.263, 1.562, 8.752], [2.262, 8.675, 10.359], [8.074, 7.434, 7.672], [4.642, 2.486, 6.246], [9.298, 1.867, 5.98], [9.106, 3.44, 5.542], [10.188, 0.963, 12.198], [2.879, 0.58, 6.154], [6.073, 1.318, 11.311], [1.298, 5.974, 11.796], [4.71, 0.629, 8.128], [7.489, 8.835, 5.559], [0.772, 2.793, 15.081], [4.408, 0.924, 6.538], [1.532, 7.445, 11.118], [1.314, 0.86, 11.986], [7.22, 0.104, 7.615], [0.449, 3.608, 16.463], [5.75, 8.758, 8.432], [9.016, 5.047, 7.653], [2.831, 7.26, 6.598], [1.839, 2.206, 11.238], [1.776, 10.058, 11.084], [1.318, 0.357, 6.534], [1.547, 7.996, 7.324], [1.571, 3.359, 10.133], [0.031, 5.152, 16.189], [1.469, 4.856, 10.653], [7.268, 7.373, 6.239], [4.265, 6.544, 6.921], [5.561, 0.774, 12.686], [5.257, 3.793, 6.933], [1.049, 0.831, 8.071], [5.982, 5.724, 11.316], [5.643, 7.14, 6.279], [7.098, 10.354, 6.003], [4.952, 2.318, 10.697], [3.889, 8.49, 10.433], [0.276, 7.023, 7.607], [8.863, 0.69, 11.296], [5.417, 6.056, 12.774], [0.205, 2.974, 9.377], [8.124, 0.929, 5.342], [8.856, 6.25, 11.39], [2.178, 10.059, 20.789], [0.284, 1.943, 24.176], [0.284, 7.198, 24.175], [5.537, 3.096, 24.598], [9.037, 7.355, 20.869], [5.496, 3.619, 19.216], [9.038, 8.347, 24.599], [9.035, 9.783, 23.071], [0.371, 0.746, 20.44], [8.98, 10.073, 20.936], [2.029, 8.345, 24.601], [7.284, 7.199, 24.18], [7.284, 0.693, 22.59], [3.784, 0.693, 22.588], [2.034, 4.532, 23.078], [5.535, 8.347, 24.607], [9.035, 5.905, 24.548], [5.549, 4.804, 20.909], [2.186, 2.178, 20.961], [2.65, 9.364, 16.725], [5.504, 8.727, 19.296], [2.144, 8.792, 18.878], [7.337, 0.978, 20.492], [5.483, 7.293, 20.778], [7.288, 3.42, 22.783], [3.784, 5.945, 22.593], [0.287, 5.936, 22.595], [9.65, 6.61, 18.636], [0.286, 3.41, 22.786], [3.784, 7.196, 24.179], [5.531, 0.655, 24.545], [2.033, 9.78, 23.07], [7.184, 7.621, 18.992], [0.284, 8.66, 22.776], [2.037, 5.903, 24.549], [5.536, 4.536, 23.074], [0.362, 4.42, 19.182], [3.831, 0.938, 20.436], [0.883, 1.901, 18.936], [5.534, 9.784, 23.076], [9.038, 4.534, 23.077], [7.27, 6.167, 20.489], [3.854, 7.611, 18.917], [3.904, 10.182, 18.778], [7.428, 8.736, 16.134], [5.548, 10.058, 20.884], [2.032, 3.092, 24.606], [7.946, 0.333, 16.374], [3.785, 3.418, 22.789], [8.973, 4.763, 20.906], [1.971, 4.819, 20.992], [3.678, 6.247, 20.481], [1.969, 3.607, 17.214], [9.033, 0.653, 24.543], [3.785, 8.667, 22.79], [0.284, 0.686, 22.592], [3.85, 4.039, 14.833], [0.274, 9.655, 19.135], [7.283, 5.946, 22.595], [5.586, 2.086, 20.598], [8.946, 8.692, 19.319], [9.035, 3.095, 24.603], [5.532, 5.905, 24.548], [1.78, 7.291, 20.274], [7.285, 1.949, 24.172], [0.153, 6.035, 20.465], [7.284, 8.667, 22.789], [2.033, 0.65, 24.542], [3.783, 1.945, 24.174], [8.94, 3.513, 19.056], [0.162, 7.68, 15.116], [8.074, 6.827, 15.949], [9.183, 10.51, 15.447], [7.268, 2.171, 18.61], [5.076, 4.056, 17.23], [7.267, 4.72, 19.002], [1.9, 7.915, 15.664], [6.095, 8.66, 12.889], [1.895, 0.856, 13.482], [5.677, 9.112, 17.165], [8.632, 8.877, 13.069], [0.188, 0.247, 15.412], [3.78, 3.1, 16.431], [3.647, 4.735, 19.214], [5.225, 6.984, 14.953], [8.262, 9.756, 11.784], [1.162, 7.568, 17.499], [2.744, 1.286, 15.862], [7.097, 8.52, 11.717], [9.117, 2.037, 20.425], [9.074, 8.706, 17.234], [5.054, 1.573, 16.648], [2.909, 7.867, 14.089], [9.787, 6.812, 16.724], [8.272, 7.507, 12.257], [2.715, 6.176, 15.923], [7.517, 0.869, 17.728], [5.764, 7.334, 13.569], [5.471, 9.983, 13.404], [3.717, 6.004, 14.356], [2.358, 5.641, 12.955], [8.499, 9.359, 14.486], [4.317, 10.376, 16.478], [7.395, 10.205, 18.896], [2.042, 3.398, 19.476]]}, "run_times": ["melt and quench of 2 cells with the learned potential PET-MAD, 64 runs (177 atoms): 2,100 to 5,420 s each on 4 vCPUs (AMD EPYC, Intel Xeon).", "r²SCAN relaxation, 127 runs (177 atoms): 115 to 738 s each on 16 vCPUs (AMD EPYC, Intel Xeon).", "HSE06 single point, 4 runs (177 atoms): 435 to 541 s each on 16 vCPUs (AMD EPYC)."]}